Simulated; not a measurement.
{"formula": "Tb3CuSiSe7", "space_group": "P6_3", "property": "point defect", "of": {"defect": "F on Se's site", "site": ["Se", "6c", 0.1017, 0.5794, 0.7425]}, "method": {"name": "HSE06 supercell at one k-point, with the atoms held where r²SCAN left them after a search in PBEsol, and corrected for its size", "program": "VASP 6.6.1, with our DFT code for the band gap and the permittivities, and pydefect 0.10.1 for the correction"}, "notes": ["Only the nearest neighbours are listed, so longer bonds may be left out.", "The remaining notes are on the crystal's structure and ground state.", "Tb is calculated as trivalent, with its 4f electrons held in the core, so their moment and levels are left out. Its PAW file is pslibrary's, regenerated with an added f projector that was set by agreement with VASP.", "r²SCAN puts Cu's and Ag's filled d levels too high, so such a compound's gap is typically 0.6 to 1.1 eV too narrow, and can close."], "caution": "Some of these results are doubtful; see the notes after them.", "values": {"host_band_gap_eV": 2.35, "stable_charges": [1, -1], "transition_levels": [{"charges": "+1/-1", "above_valence_band_eV": 1.81, "below_conduction_band_eV": 0.54}]}, "structure": {"cell": {"a": 10.329, "c": 6.017}, "sites": [["Tb", "6c", 0.1328, 0.3562, 0], ["Cu", "2a", 0, 0, 0.452], ["Si", "2b", "1/3", "2/3", 0.5903], ["Se", "2b", "1/3", "2/3", 0.2162], ["Se", "6c", 0.0985, 0.2595, 0.468], ["Se", "6c", 0.1017, 0.5794, 0.7425]], "relaxed_in": "r²SCAN", "starting_structure": "a calculated one from the Materials Project"}, "ground_state": {"method": "r²SCAN", "program": "our DFT code", "energy_above_hull_meV_per_atom": 0, "magnetic_order_without_4f_moments": "none"}, "notes_on_the_results": {"notes": ["Charges from +1 to −3 were calculated, in a supercell of 48 atoms whose images lie 10.3 Å apart. There, at one mean-value k-point, away from Γ, VASP relaxed 19 defect structures with PBEsol, and then, with r²SCAN, the best at each charge that the defect held. A relaxation stops, often at its first step in the second functional, once it is predicted to gain under 4 meV more in the first or 8 meV in the second, and that gain is counted. One that runs out of steps may have up to 50 meV left. The size correction (after Kumagai and Oba) uses a static permittivity of 15.8 to 17.4 by axis. Of three sites it is on the one that is lowest at a charge of +1, by 0.10 and 0.61 eV in PBEsol. Its other charges were started only there, and on another site its levels may differ.", "VASP then ran HSE06 on five of the defect's structures and on the perfect cell, with the atoms held. Those are the states that were stable in r²SCAN or might become so, and the hybrid hasn't tested any other charge. The valence-band top is the perfect cell's highest level, moved by r²SCAN's step from its k-point to the true top, and the gap of 2.4 eV is HSE06's by our DFT code. The 4f electrons of Tb are held in the core, so any band edge, level or trapping that they would bring is left out.", "As the Fermi level rises through the gap, the defect's charge goes from +1 to −1. (+1/−1) lies 1.81 eV above the valence-band top and 0.54 eV below the conduction-band bottom. It takes more than one electron at once (negative U), and there the charge 0 lies 0.51 eV higher by a hydrogen-like estimate.", "Counting from the valence-band top, the study from r²SCAN's energies, in the same gap, has (+1/−1) at 1.74 eV.", "At a charge of +1, it has 1 Si at 1.68 Å and 1 Tb at 2.83 Å, where Se had 1 Si at 2.28 Å and 3 Tb at 2.93 to 3.17 Å (of which 2 Tb are now 3.26 to 3.91 Å away), and lies 0.7 Å off the site. At a charge of −1, it has 2 Tb at 2.21 to 2.34 Å, where Se had 1 Si at 2.28 Å and 3 Tb at 2.93 to 3.17 Å (of which 1 Tb is now 3.86 Å away and 1 Si is now 3.13 Å away), and lies 1.0 Å off the site, and one Tb atom has moved 0.9 Å towards the defect's site.", "At a charge of −3 at least one starting structure didn't settle, or rearranged the whole cell, and is left out."], "on_the_method": {"known_error": "Twenty donors' levels were 0.13 eV from measured ones on average, but the eight deeper than 0.1 eV were 0.3 off and the worst 1.2."}}, "run_times": {"this_property": ["Our DFT code, r²SCAN single point (24 atoms, 36 k-points): 37 s on 4 vCPUs (Intel Xeon).", "Our DFT code, HSE06 single point with band energies (24 atoms, 36 k-points, bands at 2 k-points): 7.5 min on 32 vCPUs (Intel Xeon).", "Our DFT code, r²SCAN single point with band energies (24 atoms, 45 k-points, bands at 4 k-points): 41 s on 4 vCPUs (Intel Xeon).", "Our DFT code, r²SCAN DFPT Γ-point phonons, permittivity and Born charges with their ground state (24 atoms, 45 k-points, 288-point k-mesh for the field's response in a reduced basis): 69 min on 16 vCPUs (AMD EPYC).", "pydefect, finite-size charge corrections, 24 runs: 2 to 4 s each on 4 vCPUs, summing to 64 s.", "Its runs, timed or not, include those on the perfect crystal, and the semilocal search for the defect's structures."]}}